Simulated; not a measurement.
{"property": "core-level binding energies and their shifts (XPS)", "surface": "bare Pt(111)", "species": "What this step leaves on the surface.", "step": "Dissociative adsorption, on bare Pt(111): TaCl₅ dissociates at its bond to Cl", "equation": "TaCl₅ → TaCl₄* + Cl*", "notation": "A star marks what is bound to the surface.", "molecules": ["TaCl₅, tantalum pentachloride"], "structure_from": "r²SCAN+rVV10 in our DFT code relaxed it, after a search with a learned potential. In that functional the step's energy is -2.62 eV, where a negative one is downhill. That doesn't show that the step occurs, and the product may have lower forms.", "series": ["Core levels after a step on several surfaces: TaCl₅ dissociates at its bond to Cl, changing the surface", "Core levels after a step on bare Pt(111): MCl₅ dissociates at its bond to Cl, changing the central atom M", "Core levels after a step on bare Pt(111): TaL₅ dissociates at its bond to L, changing the ligand L"], "slab": "The slab was cut from the bulk crystal, with 4 atomic layers. The lowest 2 are held at the bulk's places. Here its cell has 64 Pt, Ta and 5 Cl in all, on 1.07 nm², which makes 0.94 of the added species per nm².", "definition": "A binding energy is the energy that takes one electron out of that atom's core shell, with the other electrons relaxed and the nuclei held, as in the main line of an X-ray photoelectron spectrum (XPS). It counts from the Fermi level. For a shift from a gas, the clean face's work function is added. A shift is this line less the other, so that a positive one is a higher binding energy. Its initial-state part is the change in the depth of the shell's Kohn–Sham level without a hole, and its final-state part is the rest, which is negative where the hole is better screened. Satellites, multiplets and vibrations are left out.", "method": "Plane-wave PAW DFT in VASP 6.6.1, in r²SCAN, RPBE and PBEsol, all on that one structure, with a cutoff of 450 eV, real-space projectors, Gaussian smearing of 0.15 eV, a Γ-centred 3×3 mesh, and the Coulomb kernel cut off across the vacuum. The PAW files are Pt, Ta_pv and Cl_GW. Each energy is the difference of two self-consistent total energies, with and without the hole (ΔSCF). The hole is spherical and has no spin, and the rest of the core is frozen. The runs have no spin. The electron goes to the Fermi level. Our own classical correction, for a charge and its mirror image with the calculated dipole, takes out the repulsion of the hole's periodic images. Charges are Bader's, from critic2, and count the hole's own. They're only a rough guide to a shift, since a hole makes its atom's basin swell, and the border between two atoms of one element moves easily. So a species' gain of Bader electrons overstates what the hole draws from the slab, most of all where its atom is bonded to the surface. A bond here is a distance within about 0.4 Å of the sum of two covalent radii.", "scale": "The calculation gives only differences, so each functional is made to match one measured line of each element, which no shift depends on: Ta 4f7/2 at 21.6 eV from the Fermi level in tantalum (as given by the X-Ray Data Booklet); Cl 2p3/2 at 207.39 eV in HCl gas (as given by Beach, 1985); Pt 4f7/2 at 71.07 eV from the Fermi level in platinum (as given by NIST Technical Note 1289).", "known_errors": "Our lab check was on faces of metals, clean and with atoms or small molecules. r²SCAN missed 19 measured shifts of the substrate's own top atoms by 0.07 eV on average, or 20% of their mean size (RPBE by 0.06 eV and PBEsol by 0.06 eV), and by 0.1 at most, and had the right sign in 15 of the 15 of 0.2 eV or more. It missed 34 binding energies by 0.20 eV on average, or 0.05% (RPBE by 0.26 eV and PBEsol by 0.27 eV), and by 0.7 at most. In a change of those from one species or surface to another it missed by 0.29 eV, or 23% of the changes' mean size. That met our own marks. It had no case like this one, with such a species on this sort of substrate, so these values' errors may be larger. A transition metal's own line in a compound is less sure: r²SCAN missed 6 measured shifts of Ti, Cr, Fe and Co between gases by 0.45 eV on average, or 18% (HSE06 by 0.30 eV). The scale of Ta is set in a metallic crystal, and carries over to other materials less well. On such scales r²SCAN's binding energies of gases were off from measurements by -0.1 to +0.1 eV for Sn, -1.2 to -0.3 eV for Ti, -1.1 to -0.3 eV for Cr, +0.3 to +0.4 eV for Fe and +0.2 to +0.9 eV for Co (at most 0.3%), and no other element was tested. A distance between such a line and another element's has that error too, and shifts between like compounds should be surer. On the molecules by which we chose the PAW files, r²SCAN's shifts differed on average from those of all-electron PySCF, whose whole core relaxes, by 0.19 eV for Ta (6%; 3 molecules; 0.07 eV in the final-state part alone), 0.09 eV for Cl (3%; 7 molecules; 0.03 eV in the final-state part alone) and 0.03 eV for Pt (2%; 3 molecules; 0.05 eV in the final-state part alone). In tests on Al, Cu or Ru, a line moved by 0.02 eV on average and 0.07 at most with the holes twice as far apart, at the same coverage (6 holes, in PBEsol); by 0.01 eV on average and 0.02 at most with a finer k-mesh (6 holes, in PBEsol); by 0.04 eV on average and 0.14 at most with a cutoff of 600 eV and exact projectors (6 holes, in r²SCAN). At the top of a tall species the holes' distance moved one by 0.11 eV. No thicker slab of a metal was tested. No shift of a surface species from a free molecule was checked against measurements, and such a one also has the error of the face's vacuum level. The lines are for this coverage, and include the field of the species in the other cells. In three PBEsol tests outside metals, a quarter of the coverage moved a line by 0.14 to 0.37 eV, or 14 to 27% of the species' change to the vacuum level. A line also depends on its structure: bonds 0.02 Å shorter moved one molecule's Hf 4f by 0.22 eV.", "doubts_on_the_structure": ["The program warned of the electronic state or energy of the path's end (unconfirmed nonmagnetic state)."], "substrate": {"about": "Its own lines are of a hole in a supercell of 64 atoms of the bulk crystal, at the slab's calculated lattice. The scales' crystals have lattices of their own, so even a pure metal's line can differ a little from the one that sets its scale.", "binding_energy_eV": {"Pt 4f7/2": {"r²SCAN": 71.06, "RPBE": 71.06, "PBEsol": 71.06}}, "clean_face's_work_function_eV": {"r²SCAN": 5.79, "RPBE": 5.53, "PBEsol": 5.84}, "work_function_with_the_species_in_r²SCAN_eV": 5.76}, "lines": [{"line": "Ta 4f7/2", "atom": "Ta1", "which_is": "Ta in Cl4Ta, bonded to 4 Cl, and to 3 Pt of the surface", "atoms_like_it_with_itself": 1, "bond_lengths_ang": {"Cl": [2.31, 2.31, 2.4, 2.54], "surface Pt": [2.59, 2.59, 2.91]}, "height_over_the_clean_face's_outermost_heavy_atom_ang": 2.3, "binding_energy_eV": {"r²SCAN": 24.76, "RPBE": 24.48, "PBEsol": 24.4}, "shifts": [{"from": "free TaCl5's Ta bonded to 5 Cl", "eV": {"r²SCAN": -3.3, "RPBE": -3.29, "PBEsol": -3.02}, "initial-state_part_in_r²SCAN_eV": -0.47, "final-state_part_in_r²SCAN_eV": -2.83}], "in_r²SCAN": {"bader_charge_without_and_with_the_hole_e": [2.23, 1.78], "species'_gain_of_bader_electrons_with_the_hole": 1.17, "correction_for_the_hole's_images_already_included_eV": 0.0}}, {"line": "Cl 2p3/2", "atom": "Cl2", "which_is": "Cl, bonded to 3 Pt of the surface", "atoms_like_it_with_itself": 1, "bond_lengths_ang": {"surface Pt": [2.47, 2.47, 2.47]}, "height_over_the_clean_face's_outermost_heavy_atom_ang": 1.8, "binding_energy_eV": {"r²SCAN": 198.38, "RPBE": 198.48, "PBEsol": 198.54}, "shifts": [{"from": "free TaCl5's Cl bonded to Ta (the mean of 5 such atoms, at 205.97 eV in r²SCAN, which lie from 205.54 to 206.26)", "eV": {"r²SCAN": -1.8, "RPBE": -1.84, "PBEsol": -1.59}, "initial-state_part_in_r²SCAN_eV": 1.34, "final-state_part_in_r²SCAN_eV": -3.14}], "in_r²SCAN": {"bader_charge_without_and_with_the_hole_e": [-0.3, 0.04], "species'_gain_of_bader_electrons_with_the_hole": 0.71, "correction_for_the_hole's_images_already_included_eV": 0.0}}, {"line": "Cl 2p3/2", "atom": "Cl3", "which_is": "Cl in Cl4Ta, bonded to Ta, and to Pt of the surface", "atoms_like_it_with_itself": 2, "bond_lengths_ang": {"Ta": [2.54], "surface Pt": [2.39]}, "height_over_the_clean_face's_outermost_heavy_atom_ang": 2.5, "binding_energy_eV": {"r²SCAN": 197.91, "RPBE": 198.0, "PBEsol": 198.03}, "shifts": [{"from": "free TaCl5's Cl bonded to Ta (the mean of 5 such atoms, at 205.97 eV in r²SCAN, which lie from 205.54 to 206.26)", "eV": {"r²SCAN": -2.27, "RPBE": -2.32, "PBEsol": -2.1}, "initial-state_part_in_r²SCAN_eV": 0.37, "final-state_part_in_r²SCAN_eV": -2.64}], "in_r²SCAN": {"bader_charge_without_and_with_the_hole_e": [-0.45, 0.01], "species'_gain_of_bader_electrons_with_the_hole": 0.66, "range_of_the_like_atoms'_initial-state_shifts_from_this_one_eV": [0.0, 0.28], "correction_for_the_hole's_images_already_included_eV": -0.01}}, {"line": "Cl 2p3/2", "atom": "Cl4", "which_is": "Cl in Cl4Ta, bonded to Ta", "atoms_like_it_with_itself": 2, "bond_lengths_ang": {"Ta": [2.31]}, "height_over_the_clean_face's_outermost_heavy_atom_ang": 3.5, "binding_energy_eV": {"r²SCAN": 197.97, "RPBE": 198.05, "PBEsol": 198.05}, "shifts": [{"from": "free TaCl5's Cl bonded to Ta (the mean of 5 such atoms, at 205.97 eV in r²SCAN, which lie from 205.54 to 206.26)", "eV": {"r²SCAN": -2.21, "RPBE": -2.28, "PBEsol": -2.08}, "initial-state_part_in_r²SCAN_eV": -0.12, "final-state_part_in_r²SCAN_eV": -2.09}], "in_r²SCAN": {"bader_charge_without_and_with_the_hole_e": [-0.51, 0.05], "species'_gain_of_bader_electrons_with_the_hole": 0.72, "correction_for_the_hole's_images_already_included_eV": -0.05}}, {"line": "Pt 4f7/2", "atom": "Pt5", "which_is": "surface Pt bonded to 9 Pt, and to Cl and Ta of the species", "atoms_like_it_with_itself": 1, "bond_lengths_ang": {"Pt": "2.77 to 2.91", "species Cl": [2.5], "species Ta": [2.91]}, "height_over_the_clean_face's_outermost_heavy_atom_ang": 0.2, "binding_energy_eV": {"r²SCAN": 71.14, "RPBE": 71.11, "PBEsol": 71.11}, "shifts": [{"from": "the substrate's own line", "eV": {"r²SCAN": 0.07, "RPBE": 0.05, "PBEsol": 0.05}, "initial-state_part_in_r²SCAN_eV": -0.01, "final-state_part_in_r²SCAN_eV": 0.08}], "in_r²SCAN": {"bader_charge_without_and_with_the_hole_e": [-0.03, 0.03], "correction_for_the_hole's_images_already_included_eV": 0.0}}, {"line": "Pt 4f7/2", "atom": "Pt6", "which_is": "surface Pt bonded to 9 Pt, and to Cl of the species", "atoms_like_it_with_itself": 4, "bond_lengths_ang": {"Pt": "2.68 to 2.97", "species Cl": [2.47]}, "height_over_the_clean_face's_outermost_heavy_atom_ang": 0.0, "binding_energy_eV": {"r²SCAN": 71.0, "RPBE": 70.97, "PBEsol": 70.97}, "shifts": [{"from": "the substrate's own line", "eV": {"r²SCAN": -0.06, "RPBE": -0.09, "PBEsol": -0.09}, "initial-state_part_in_r²SCAN_eV": -0.19, "final-state_part_in_r²SCAN_eV": 0.13}], "in_r²SCAN": {"bader_charge_without_and_with_the_hole_e": [0.05, 0.1], "range_of_the_like_atoms'_initial-state_shifts_from_this_one_eV": [0.0, 0.28], "correction_for_the_hole's_images_already_included_eV": 0.0}}, {"line": "Pt 4f7/2", "atom": "Pt7", "which_is": "surface Pt bonded to 9 Pt, and to Ta of the species", "atoms_like_it_with_itself": 2, "bond_lengths_ang": {"Pt": "2.69 to 2.85", "species Ta": [2.59]}, "height_over_the_clean_face's_outermost_heavy_atom_ang": 0.1, "binding_energy_eV": {"r²SCAN": 71.26, "RPBE": 71.2, "PBEsol": 71.18}, "shifts": [{"from": "the substrate's own line", "eV": {"r²SCAN": 0.19, "RPBE": 0.14, "PBEsol": 0.12}, "initial-state_part_in_r²SCAN_eV": -0.17, "final-state_part_in_r²SCAN_eV": 0.36}], "in_r²SCAN": {"bader_charge_without_and_with_the_hole_e": [-0.24, -0.15], "correction_for_the_hole's_images_already_included_eV": 0.0}}], "agreement_of_the_functionals": {"shifts_whose_sign_they_agree_on": 5, "shifts_whose_sign_they_disagree_on": 0, "other_shifts_within_0.1_eV_of_zero_in_one_or_more": 2, "their_mean_span": "0.16 eV, or 11% of the shifts' mean size"}, "clean_face's_top_atoms'_binding_energies_in_r²SCAN_eV": ["Pt bonded to 9 Pt, 0.0 Å deep: 70.72", "Pt bonded to 12 Pt, 2.3 Å deep: 71.01"], "structure": {"about": "In Å, with z along the outward normal. The atoms with lines are numbered, and the rest of the species and the slab's nearest atoms follow.", "cell_ang": [[11.102, 0.0, 0.0], [-5.551, 9.615, 0.0], [0.0, 0.0, 21.0]], "atoms": ["Ta1 0.00 0.00 0.00", "Cl2 -3.81 -4.21 -0.49", "Cl3 -2.20 1.26 0.19", "Cl4 0.81 1.74 1.28", "Pt5 1.75 -1.01 -2.09", "Pt6 -3.81 -5.93 -2.26", "Pt7 -1.04 -1.00 -2.16", "Cl -1.10 -1.59 1.27", "Cl 2.05 -1.18 0.38", "Pt -2.47 1.42 -2.18", "Pt -2.33 -3.36 -2.26", "Pt -5.30 -3.35 -2.26", "Pt 0.34 1.39 -2.15", "Pt -3.82 -7.40 -4.50", "Pt -2.38 -8.23 -2.26", "Pt 3.09 -3.43 -2.27", "Pt 4.51 -0.97 -2.27", "Pt -3.82 -0.98 -2.31", "Pt 0.38 -3.44 -2.26", "Pt -6.61 -5.82 -2.31", "Pt -1.01 -5.83 -2.29", "Pt -5.19 -5.02 -4.55", "Pt -2.42 -5.02 -4.55", "Pt -2.39 -0.21 -4.53", "Pt 0.38 -0.22 -4.49", "Pt -1.05 -2.61 -4.51", "Pt 1.74 -2.59 -4.53", "Pt 3.11 -0.22 -4.53"]}, "run_times": ["the ground state of a slab in VASP, in PBEsol and then RPBE and then r²SCAN (70 atoms): 1,874 s on 16 vCPUs (AMD EPYC).", "a core hole of a slab in VASP, in PBEsol and then RPBE and then r²SCAN, 7 runs (70 atoms): 1,411 to 3,032 s each on 16 vCPUs (AMD EPYC, Intel Xeon)."]}